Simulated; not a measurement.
{"material": "amorphous Ca₇₀Zr₂₀La₁₀", "nominal_atomic_percent": {"Ca": 70.0, "La": 10.0, "Zr": 20.0}, "how_its_cells_were_made": "The learned potential PET-MAD-S 1.6 cooled 6 melts of about 100 atoms (starting temperature 1800 to 2300 K) at 20 to 25 K/ps, with its pressure corrected to DFT's, to 45% of their starting temperature, and then to 300 K in a few ps. VASP, in r²SCAN at one k-point, without spin, then relaxed each glass's atoms and volume at 0 K. So fast a quench leaves more disorder than a real glass has, and the composition may really crystallise or unmix.", "caution": "Some of these results are doubtful; see the notes after them.", "cell": "Number 6 of 6. One cell's values scatter about the glass's.", "atoms_in_the_cell": {"Ca": 70, "La": 10, "Zr": 20}, "structure": {"method": "A learned potential's quench, relaxed in r²SCAN by VASP.", "cubic_cell_side_angstrom": 15.742, "positions_angstrom": {"Ca": [[12.16, 3.75, 14.24], [6.48, 11.47, 8.27], [7.75, 13.95, 5.38], [3.09, 2.47, 2.14], [7.59, 6.36, 5.16], [9.61, 3.92, 1.23], [9.45, 14.08, 9.41], [6.28, 4.53, 2.29], [6.89, 2.18, 5.29], [7.71, 10.19, 4.43], [0.2, 7.18, 1.24], [11.38, 13.4, 12.81], [4.84, 8.65, 6.25], [6.05, 15.61, 8.34], [2.79, 10.13, 9.3], [7.8, 14.31, 12.99], [2.63, 4.44, 11.48], [12.48, 12.03, 9.67], [14.89, 2.78, 11.7], [8.39, 8.34, 8.27], [15.55, 10.41, 11.63], [10.45, 15.34, 0.05], [4.78, 3.29, 8.6], [5.04, 1.22, 11.84], [14.19, 9.27, 7.94], [5.05, 6.87, 9.54], [11.5, 0.97, 11.77], [4.48, 14.95, 3.43], [8.46, 4.73, 8.52], [11.2, 8.2, 5.15], [0.43, 3.32, 8.16], [13.57, 5.7, 6.74], [12.12, 3.59, 9.28], [8.72, 10.68, 11.33], [13.37, 14.2, 2.38], [12.65, 5.83, 2.19], [9.06, 7.85, 1.99], [14.96, 8.12, 4.36], [12.07, 9.79, 12.81], [4.38, 11.3, 3.63], [10.42, 12.16, 3.03], [2.79, 1.37, 5.95], [14.32, 7.05, 13.83], [1.63, 6.81, 7.28], [14.07, 12.24, 14.99], [10.07, 1.2, 7.31], [4.15, 4.89, 5.19], [11.48, 7.29, 10.2], [13.63, 1.88, 5.59], [12.71, 9.47, 1.24], [10.26, 11.26, 6.98], [1.81, 1.1, 13.6], [14.06, 0.3, 14.68], [4.63, 14.92, 15.1], [0.3, 3.86, 15.53], [13.26, 2.21, 1.98], [7.03, 1.1, 1.41], [10.57, 4.16, 4.96], [4.55, 13.25, 11.05], [9.51, 11.05, 15.22], [0.46, 4.49, 4.06], [3.6, 13.35, 6.9], [10.19, 0.56, 3.59], [1.22, 14.95, 1.26], [1.53, 10.4, 5.63], [14.82, 14.36, 11.61], [0.04, 12.79, 8.25], [1.99, 0.2, 9.67], [15.38, 6.55, 10.45], [0.33, 14.49, 5.0]], "La": [[10.2, 7.06, 14.44], [13.51, 15.74, 8.63], [8.47, 2.2, 13.79], [0.43, 11.19, 2.11], [12.24, 14.12, 6.08], [1.67, 13.22, 13.79], [13.6, 11.48, 4.86], [8.34, 1.76, 10.53], [4.65, 3.71, 14.72], [7.1, 13.02, 1.26]], "Zr": [[2.69, 9.09, 1.77], [5.8, 11.53, 14.06], [2.1, 6.48, 14.23], [3.39, 6.09, 1.27], [7.23, 8.84, 13.88], [5.29, 7.89, 2.73], [7.75, 5.22, 14.17], [5.08, 6.47, 13.05], [4.23, 8.81, 14.87], [3.09, 10.85, 12.88], [5.37, 9.4, 11.78], [8.02, 7.0, 11.7], [1.26, 9.73, 14.81], [9.69, 4.6, 11.78], [3.55, 11.59, 0.3], [6.37, 6.99, 0.22], [6.41, 10.04, 0.95], [6.76, 4.24, 11.63], [2.6, 7.38, 3.95], [2.62, 8.1, 12.17]]}}, "density": {"method": "The volume that VASP's r²SCAN gave after the learned potential's quench.", "known_error": "Against 31 measured amorphous metals it was 3% high on average, and its root-mean-square error in a change was 9%.", "g_per_cm3": 2.56}, "resistivity": {"method": "Calculated by the Kubo–Greenwood formula, in r²SCAN without spin, by our plane-wave PAW DFT code, at 500 eV on a shifted 3×3×3 mesh. The formula's delta function is broadened to a half-width of 0.1 eV at 1/e of its height. The conductivity is averaged over the axes. The structure is VASP's relaxed one, with no thermal motion, so the temperature enters only by the Fermi function. Spin–orbit coupling, localisation beyond the cell, and a real sample's impurities, voids and surfaces are left out.", "known_error": "It narrowly missed our bar on 93 measured amorphous metals with under 40% of Mn, Fe and Co. It was about 10% low on average, and the root-mean-square error of the logarithm was 26% (32% among films), against 53% for one constant. By a split made afterwards, the 71 that are based on transition metals give 21% against 28%, with 83% of clearly different pairs in the right order, where our bar is 85%. All ten that measure over 300 µΩ cm came out at 0.4 to 0.7 of that. Only one of the 93 held nitrogen, and none was a boride or phosphide of an early transition metal.", "cautions": ["Some of these results are doubtful; see the notes after them."], "at_300_k_microohm_cm": 136.0, "at_other_broadenings_microohm_cm": {"0.05 eV": 131.0, "0.2 eV": 144.0, "0.4 eV": 167.0}, "notes_on_the_results": {"cautions": ["In this cell, the program found no broadening at which the conductivity is level at 300 K.", "Among the checked alloys that were calculated at 100 to 200 µΩ cm, one constant did as well as this method (22%), so a small difference from another such alloy may not be real."]}}, "density_of_states": {"method": "Our sums over the same levels, in r²SCAN without spin, by our plane-wave PAW DFT code, each broadened by exp(−x²/s²) with s = 0.15 eV, and counting both spins.", "known_error": "It wasn't checked against measurements. A measured Sommerfeld coefficient is larger than the bare one, by the electrons' coupling to vibrations and spins.", "at_the_fermi_level_per_ev_and_atom": 1.2}, "notes_on_the_results": {"caution": ["Some or all of this alloy's cells have partly unmixed, into domains about as wide as a cell. So the values can depend on the cell's size, and needn't be a uniform glass's."]}, "run_times": ["r²SCAN ground state and Kubo–Greenwood sums in our DFT code (100 atoms): 380 s on 60 vCPUs (Intel Xeon)."]}